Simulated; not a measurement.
{"formula": "Y2O3", "space_group": "P2_1/m", "property": "relaxed structure and formation energy", "method": {"name": "r²SCAN", "program": "dft", "known_error": "On oxides and halides in our tests, it missed measured formation enthalpies by 0.07 eV per atom and volumes by 1% on average. Its competing phases and elements may have used any of our builds. Put on one zero, their energies agreed within 0.13 meV per atom in nine of ten, but about one magnetic run in fifty ended in another state."}, "notes": ["A learned potential took the relaxation's first steps, and DFT finished it. No distortion of lower symmetry was looked for, except any that an order of spins or orbitals brings, so the crystal may be unstable against one.", "The hull is built from a list of measured and predicted phases of these elements, in the same method. Most of those were relaxed by a learned potential and then loosely by DFT, which in a few left the potential's cell as it was.", "In our tests the cohesive energies of 22 transition metals missed by 0.4 eV per atom on average, and a compound carries its elements' errors in proportion.", "A label such as Y1 counts that element's sites, in the structure's order.", "The formation energy is relative to hcp Y (ferromagnetic in r²SCAN, unlike the real metal; the moments lower that metal by about 40 meV per Y atom) and O₂ molecules.", "The relaxed crystal is itself among the listed phases, one from the Materials Project.", "The gap in r²SCAN is typically 20 to 30% too narrow, by our tests."], "structure": {"cell": {"a": 8.542, "b": 3.472, "c": 14.324, "beta": 98.76}, "sites": [["Y", "2e", 0.0051, 0.25, 0.1075], ["Y", "2e", 0.3169, 0.25, 0.492], ["Y", "2e", 0.3191, 0.25, 0.7845], ["Y", "2e", 0.3681, 0.25, 0.0634], ["Y", "2e", 0.6796, 0.25, 0.7192], ["Y", "2e", 0.9554, 0.25, 0.384], ["O", "2e", 0.1264, 0.25, 0.9644], ["O", "2e", 0.1805, 0.25, 0.3147], ["O", "2e", 0.2174, 0.25, 0.6306], ["O", "2e", 0.4678, 0.25, 0.9265], ["O", "2e", 0.4861, 0.25, 0.2286], ["O", "2e", 0.5627, 0.25, 0.571], ["O", "2e", 0.7981, 0.25, 0.8712], ["O", "2e", 0.8454, 0.25, 0.2166], ["O", "2e", 0.8796, 0.25, 0.5315]], "relaxed_in": "r²SCAN", "before_relaxation": {"source": "a calculated one from the Alexandria database", "space_group": "P2_1/m", "cell": {"a": 8.61, "b": 3.502, "c": 14.496, "beta": 98.72}, "sites": [["Y", "2e", 0.0035, 0.25, 0.1066], ["Y", "2e", 0.3171, 0.25, 0.4919], ["Y", "2e", 0.3197, 0.25, 0.7841], ["Y", "2e", 0.3687, 0.25, 0.064], ["Y", "2e", 0.6813, 0.25, 0.7188], ["Y", "2e", 0.9548, 0.25, 0.3844], ["O", "2e", 0.1271, 0.25, 0.9656], ["O", "2e", 0.1809, 0.25, 0.3167], ["O", "2e", 0.2176, 0.25, 0.6308], ["O", "2e", 0.4678, 0.25, 0.9265], ["O", "2e", 0.4854, 0.25, 0.2287], ["O", "2e", 0.5627, 0.25, 0.571], ["O", "2e", 0.8, 0.25, 0.8703], ["O", "2e", 0.8447, 0.25, 0.216], ["O", "2e", 0.8795, 0.25, 0.5309]]}}, "values": {"formation_energy_eV_per_atom": -3.83, "energy_above_hull_meV_per_atom": 41, "cohesive_energy_eV_per_atom": 7.18, "band_gap_eV": 4.19, "gap_is_direct": true, "least_direct_gap_eV": 4.19, "density_g_per_cm3": 5.36, "volume_Å3_per_atom": 13.99, "magnetic_order": "none", "dimensions_of_bonding": 3, "is_polar": false, "nearest_neighbours_Å": {"Y–O": 2.2}, "neighbours": {"Y1": "7 O (6 at 2.23 to 2.43 and 1 at 3.11 Å) [1 more O at 3.57 Å]", "Y2, Y4 and Y6": "7 O at 2.22 to 2.63 Å", "Y3 and Y5": "6 O at 2.20 to 2.43 Å [YO₆ octahedron, uneven bonds, angles 77 to 106°; more O from 3.26 Å]", "O1 and O8": "4 Y at 2.23 to 2.44 Å", "O2": "5 Y (3 at 2.20 to 2.29, 1 at 2.63 and 1 at 3.11 Å)", "O3 and O6": "4 Y at 2.20 to 2.28 Å", "O4": "4 Y (2 at 2.22, 1 at 2.23 and 1 at 2.25 Å)", "O5 and O7": "5 Y at 2.26 to 2.51 Å", "O9": "5 Y (1 at 2.30, 2 at 2.40 and 2 at 2.44 Å)"}, "shortest_distances_of_other_pairs_Å": {"Y–Y": 3.24}, "lowest_mixture_of_other_formulas": [{"formula": "Y7O12", "space_group": "R-3", "share_of_atoms": 0.76, "formation_energy_eV_per_atom": -3.424, "structure_is_by_analogy": true}, {"formula": "YO", "space_group": "P6_3/mmc", "share_of_atoms": 0.24, "formation_energy_eV_per_atom": -2.989, "structure_is_from": "the Materials Project"}], "energy_above_that_mixture_meV_per_atom": -511}, "measured": ["Measured on Y2O3 (Ia-3): band gap 5.6 eV (approximate value).", "Measured on Y2O3 (Ia-3): band gap 5.6 eV (approximate).", "Measured on Y2O3 (bixbyite, Ia-3): band gap 5.5 eV.", "Measured on Y2O3 (Ia-3): band gap 5.5 eV.", "Measured on Y2O3 (cubic, Ia-3): cohesive energy 7.27 eV per atom (atomization enthalpy at 298 K, thermochemical cycle).", "Measured on Y2O3 (Ia-3): cohesive energy 7.257 eV per atom (heats of formation).", "Measured on Y2O3 (bcc, Ia-3): density 5.03 g/cm³.", "Measured on Y2O3 (cubic, Ia-3): density 5.03 g/cm³ (X-ray density).", "Measured on Y2O3 (Ia-3): formation enthalpy -1905.3 kJ/mol (298 K).", "Measured on Y2O3 (C): formation enthalpy -1905.3 kJ/mol (298 K).", "Measured on Y2O3 (cubic, Ia-3): formation enthalpy -1905 kJ/mol (298 K).", "Measured on Y2O3 (Ia-3): optical gap 5.61 eV (polycrystal, Tauc analysis of the UV absorption edge).", "Measured on Y2O3 (Ia-3): volume 14.91 Å³/atom (diffraction).", "Measured on Y2O3 (Ia-3): volume 14.87 Å³/atom (diffraction)."], "notes_on_the_results": {"notes": ["Through its 6 to 7 O, each Y shares a face with 0 to 1 Y, edges with 7 to 9 Y, and corners with 4 to 7 Y.", "The crystal lies 41 meV per atom above another structure of this formula, a measured one (COD 1513300) in space group Ia-3. That structure has a formation energy of −3.871 eV per atom and 14.9 Å³ per atom, and is listed with 40 atoms in its primitive cell. On its own mesh of k-points, that structure's gap is 4.7 eV in r²SCAN.", "No moments survive from a start with parallel spins.", "The band gap is direct, at Γ."]}, "run_times": {"relaxation_and_ground_state": ["The learned potential PET-MAD, first guess at the structure, which DFT may not use (30 atoms): 15 s on 4 vCPUs (AMD EPYC).", "r²SCAN single point, 2 runs (30 atoms): 10 s (24 k-points, spin-polarised) and 11 s (108 k-points) on 16 vCPUs (AMD EPYC).", "r²SCAN relaxation (30 atoms, 24 k-points, 6 steps): 10 s on 16 vCPUs (AMD EPYC).", "r²SCAN single point with band energies (30 atoms, 24 k-points, bands at 53 k-points): 15 s on 16 vCPUs (AMD EPYC).", "r²SCAN single point with band energies (30 atoms, 24 k-points, bands at 5 k-points): 20 s on 4 vCPUs (AMD EPYC).", "Together these used 15 vCPU-minutes."]}}